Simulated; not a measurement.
{"formula": "Ag2Zr(PO4)2", "space_group": "P-3", "property": "refractive index and optical absorption", "method": {"name": "r²SCAN by independent particles, moved to HSE06's gap, without excitons, local fields, phonons or spin–orbit coupling", "program": "dft", "known_error": "In our tests on 54 crystals with direct gaps over 1.2 eV, it missed the refractive index measured below the gap by 3% on average, while Abbe numbers were about a quarter too high, and absorption near the edge was often only half the measured."}, "notes": ["The remaining notes are on the crystal's structure and ground state.", "r²SCAN puts Cu's and Ag's filled d levels too high, so such a compound's gap is typically 0.8 to 1.5 eV too narrow, and can close."], "caution": "Some of these results are doubtful; see the notes after them.", "structure": {"cell": {"a": 5.044, "c": 8.418}, "sites": [["Ag", "2d", "1/3", "2/3", 0.3471], ["Zr", "1a", 0, 0, 0], ["P", "2d", "1/3", "2/3", 0.7886], ["O", "2d", "1/3", "2/3", 0.6105], ["O", "6g", 0.0654, 0.3631, 0.8544]], "relaxed_in": "r²SCAN", "starting_structure": "a calculated one, made by putting other elements into a structure from the Materials Project or the Crystallography Open Database and relaxing it with the learned potential PET-OMat"}, "values": {"refractive_index_at_long_wavelengths": 1.75, "electronic_permittivity": 3.05, "refractive_index_at_589_nm": 1.77, "refractive_index_at_589_nm_by_polarisation": {"across c": 1.77, "along c": 1.78}, "birefringence_at_long_wavelengths": 0.013, "birefringence_at_589_nm": 0.014, "abbe_number": 44, "onset_of_direct_absorption_at_1_per_μm_eV": 5.25, "onset_above_band_gap_eV": 0.48, "onset_of_direct_absorption_at_10_per_μm_eV": 5.6, "direct_absorption_at_589_nm_per_μm": 0, "efficiency_of_an_ideal_solar_cell_0.5_μm_thick_by_direct_absorption_percent": 0.0}, "ground_state": {"method": "r²SCAN", "program": "dft", "energy_above_hull_meV_per_atom": 51, "magnetic_order": "none"}, "notes_on_the_results": {"notes": ["Every transition is moved up by 1.34 eV, which makes the least direct gap 4.87 eV, as in HSE06. The band gap in HSE06 is 4.77 eV, and without phonons nothing is absorbed between the two.", "The transition across r²SCAN's least direct gap, at Γ, is forbidden or nearly so: its Kane energy 2|p|²/m is under 0.01 eV. The first transition at that point whose mean Kane energy is 1 eV or more lies 2.44 eV higher.", "Direct absorption that is under 1 per μm, but can still matter in a thick piece, begins at the least direct gap of 4.87 eV.", "The polarisations' onsets lie close together: their spread, from where one reaches 1 per μm to where all do, is 0.07 eV.", "Up to 12 eV, the mean ε₂, smoothed, has peaks of 2.4 at 6.2 eV, 2.0 at 7.7 eV, 3.2 at 9.0 eV and 3.3 at 11.7 eV.", "Spin–orbit coupling, which is left out, narrows the band gap by 0.06 eV, and may move the onsets by as much.", "The onsets share the error of HSE06's gap. In our tests on crystals other than halides to which it gave 4 to 6 eV, HSE06 missed 14 measured band gaps by 0.4 eV on average, nearly always too narrow, and 28 edges of absorption by as much, either way."]}, "run_times": {"this_property": ["HSE06 single point with band energies (13 atoms, 36 k-points, bands at 3 k-points): 16 s on 16 vCPUs (AMD EPYC).", "r²SCAN single point with independent-particle optics, 2 runs (13 atoms, 150 k-points): 15 s (1 k-point for the optics, 29 empty bands) and 11 min (45 empty bands) on 4 vCPUs (AMD EPYC).", "Together these used 49 vCPU-minutes."]}}